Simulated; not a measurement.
{"formula": "MgZn7Se8", "space_group": "F-43m", "property": "a dopant's or impurity's charge states, levels and formation energy", "of": {"defect": "interstitial B"}, "series": ["Guests between the atoms in MgZn7Se8 (F-43m)", "B between the atoms in different crystals"], "results": {"r²SCAN": {"method": {"name": "r²SCAN supercell at one k-point, searched from several starting structures in PBEsol, corrected for its size, and set against HSE06's band edges, with the energies of the states that are stable or nearly so from a larger supercell of 128 atoms", "program": "VASP 6.6.1 for the supercells and the alignment of the band edges, and our DFT code for the host's permittivities, gap in HSE06 and competing phases, with our own scripts for the search, the relaxations and the size correction", "known_error": "As it's run here, against 10 measured levels of interstitials (all in Si or Ge), this method was 0.08 eV off on average, or 7% of the gap (18% at worst), where guessing mid-gap is 27% off. Any that it didn't find in the gap (2) count as at its edge. That passed our mark. The tests of the method as it's run here weren't blind: the calculation, and our rules for which values count, were refined after results on those cases had been seen, though nothing was fitted to them. Formation energies were checked only for 8 interstitial 3d metals in Si, and were 0.43 eV (16%) from measured ones on average, and mostly too low.", "formation_energies": "They are VASP's, all shifted by under 0.01 eV, which is our DFT code's difference from it on single points at a charge of +1, each with its own elements. That is because VASP's PAW files here are lighter."}, "values": {"host_band_gap_in_HSE06_eV": 2.5, "stable_charges": [3, 1, 0, -1], "transition_levels": [{"charges": "+3/+1", "above_valence_band_eV": 1.0, "below_conduction_band_eV": 1.5}, {"charges": "+1/0", "above_valence_band_eV": 1.65, "below_conduction_band_eV": 0.85}, {"charges": "0/-1", "above_valence_band_eV": 2.27, "below_conduction_band_eV": 0.22}], "formation_energy_with_fermi_level_at_valence_band_top_eV": {"+3": 0.74, "+1": 2.74, "0": 4.39, "-1": 6.66}, "formation_energy_with_fermi_level_in_mid_gap_eV": 3.99, "growth_for_these_energies": {"favours_the_defect": "most", "chemical_potentials_from_elements_at_0_K_eV": {"B": 0.0}, "in_equilibrium_with": ["elemental B"]}, "unpaired_electrons": {"+3": 0, "+1": 0, "0": 1, "-1": 0}}, "bader_charges": {"method": "Bader's partition of r²SCAN's density in our DFT code, on VASP's structures and spins, in units of e. They are usually much smaller than formal charges.", "by_the_cell's_charge": {"+3": {"guest": 0.78, "nearest_neighbours": [{"element": "Se", "count": 4, "mean_charge": -0.8, "in_the_perfect_crystal": -1.04}]}, "+1": {"guest": 0.47, "nearest_neighbours": [{"element": "Zn", "count": 1, "mean_charge": 0.52, "in_the_perfect_crystal": 0.84}, {"element": "Se", "count": 3, "mean_charge": -0.75, "in_the_perfect_crystal": -0.84}]}, "0": {"guest": 0.23, "nearest_neighbours": [{"element": "Zn", "count": 2, "mean_charge": 0.72, "in_the_perfect_crystal": 0.84}, {"element": "Se", "count": 1, "mean_charge": -0.94, "in_the_perfect_crystal": -0.84}]}, "−1": {"guest": 0.09, "nearest_neighbours": [{"element": "Zn", "count": 2, "mean_charge": 0.61, "in_the_perfect_crystal": 0.84}, {"element": "Se", "count": 1, "mean_charge": -0.95, "in_the_perfect_crystal": -0.84}]}}}, "second_code": {"method": "Our DFT code repeated the stable states in r²SCAN as single points on VASP's structures and spins, with its own PAW files and its own energies of the elements. It then searched each for a lower electronic state, with the spin free and the atoms held. The structures, the band edges, any change in a larger supercell and any hydrogen-like estimate are taken from the first calculation, so those aren't checked.", "levels_above_valence_band": {"(+3/+1)": {"VASP_eV": 1.0, "dft_eV": 1.0, "difference_as_percent_of_the_gap": 0.1}, "(+1/0)": {"VASP_eV": 1.65, "dft_eV": 1.67, "difference_as_percent_of_the_gap": 1.0}, "(0/−1)": {"VASP_eV": 2.27, "dft_eV": 2.26, "difference_as_percent_of_the_gap": -0.5}}, "formation_energy_from_the_elements_in_mid_gap": {"VASP_eV": 3.98, "dft_eV": 3.99, "difference_as_percent": 0.1}, "search_by_charge": {"+3": "It found no state more than 0.05 eV lower.", "+1": "It found no state more than 0.05 eV lower.", "0": "It found no state more than 0.05 eV lower.", "−1": "It found no state more than 0.05 eV lower."}}, "g0w0": {"method": "Our DFT code ran G₀W₀ from r²SCAN, without spin–orbit coupling, on the host's own cell, with a k-mesh of 2×2×2, and on the defect's closed shells, with the supercell's 64 sites and one k-point. A closed shell's quasiparticle gives the level with the atoms held, and our own code corrects that for the cell's size, taking its charge as a point. VASP's energy of the relaxation that follows is added where an electron leaves, and subtracted where one arrives. A level that takes several electrons at once is the mean of its steps. These levels weren't converged in the cell's size or checked against measurements, and a d or f level can depend strongly on the functional from which G₀W₀ starts.", "host's_gap_eV": 2.88, "levels": {"(0/−1)": {"r²SCAN's_level_as_percent_of_HSE06's_gap": 91, "G₀W₀'s_level_above_its_valence_band_eV": 2.54, "as_percent_of_its_gap": 88, "steps": [{"from_charge": -1, "to_charge": 0, "G₀W₀'s_level_with_the_atoms_held_eV": 2.0, "r²SCAN's_relaxation_energy_eV": 0.43, "change_in_a_larger_supercell_eV": 0.11}]}}}}, "HSE06": {"method": {"name": "HSE06 supercell at one k-point, with the atoms relaxed from where r²SCAN left them after a search in PBEsol, and corrected for its size, with r²SCAN's changes of energy in a larger supercell of 128 atoms", "program": "Our DFT code, after the semilocal runs in VASP 6.6.1, with our own scripts for the search, the relaxations and the size correction", "known_error": "As it's run here, against 9 measured levels of interstitials (all in Si or Ge), this method was 0.13 eV off on average, or 12% of the gap (28% at worst), where guessing mid-gap is 26% off. Any that it didn't find in the gap (2) count as at its edge. That missed our pass mark, since it lacked over a fifth of the levels. It gave no value for 1 more. The tests of the method as it's run here weren't blind: the calculation, and our rules for which values count, were refined after results on those cases had been seen, though nothing was fitted to them."}, "values": {"host_band_gap_eV": 2.5, "stable_charges": [3, 1, 0, -1], "transition_levels": [{"charges": "+3/+1", "above_valence_band_eV": 1.08, "below_conduction_band_eV": 1.41}, {"charges": "+1/0", "above_valence_band_eV": 1.96, "below_conduction_band_eV": 0.54}, {"charges": "0/-1", "above_valence_band_eV": 2.28, "below_conduction_band_eV": 0.21}]}}, "DD-RSH-CAM": {"method": {"name": "DD-RSH-CAM supercell at one k-point, with the atoms relaxed from where r²SCAN left them after a search in PBEsol, and corrected for its size, with r²SCAN's changes of energy in a larger supercell of 128 atoms", "program": "Our DFT code, after the semilocal runs in VASP 6.6.1, with our own scripts for the search, the relaxations and the size correction", "known_error": "As it's run here, against 9 measured levels of interstitials (all in Si or Ge), this method was 0.23 eV off on average, or 20% of the gap (54% at worst), and mostly too high, where guessing mid-gap is 26% off. Any that it didn't find in the gap (2) count as at its edge. That missed our pass mark, since it lacked over a fifth of the levels. It gave no value for 1 more. The tests of the method as it's run here weren't blind: the calculation, and our rules for which values count, were refined after results on those cases had been seen, though nothing was fitted to them."}, "values": {"host_band_gap_eV": 3.2, "stable_charges": [3, 1, 0, -1], "transition_levels": [{"charges": "+3/+1", "above_valence_band_eV": 1.53, "below_conduction_band_eV": 1.67}, {"charges": "+1/0", "above_valence_band_eV": 2.34, "below_conduction_band_eV": 0.86}, {"charges": "0/-1", "above_valence_band_eV": 2.75, "below_conduction_band_eV": 0.45}]}}}, "formation_energy_from_the_elements_in_mid_gap": {"about": "The guest comes from its element at 0 K, and any atom that it replaces returns to its own, so no compound limits their chemical potentials. The Fermi level is in the middle of HSE06's gap, and each method has its own lowest charge there. The elements have r²SCAN's structures and magnetic orders in each method, but for weak moments and moves worth under 0.05 eV, and any change that r²SCAN found in a larger supercell is added in each. Unless it's noted otherwise, the r²SCAN and rev-vdW-DF2 values are VASP's, shifted by our DFT code's difference from it on single points in r²SCAN. The HSE06 value comes from the same code and supercells as its levels, with no dispersion forces. The rev-vdW-DF2 value comes from single points in VASP on r²SCAN's structures and spins, at each charge within 0.5 eV of the lowest in r²SCAN. HSE06's and rev-vdW-DF2's formation energies haven't been checked against measurements.", "r²SCAN": {"program": "VASP, shifted towards our DFT code", "charge": 1, "energy_eV": 3.99}, "HSE06": {"program": "our DFT code", "charge": 1, "energy_eV": 4.0, "by_charge_with_fermi_level_at_valence_band_top_eV": {"+3": 0.58, "+1": 2.75, "0": 4.71, "−1": 6.99}}, "rev-vdW-DF2": {"program": "VASP, shifted towards our DFT code", "charge": 1, "energy_eV": 3.65}, "agreement": {"on_the_sign": "they agree", "spread_eV": 0.35, "spread_as_percent_of_the_mean_size": 9}}, "explaining_quantities": {"about": "These are for the first supercell, and the charges that came out stable, except those whose energy is only an estimate. Each functional relaxes from the last one's structure, and stops once it's predicted to gain under 8 meV more (16 in r²SCAN, after its first step), so distances may be a few hundredths of an Å off its own minimum, or still the last one's. One k-point can split bonds that should be equal, by as much as 6% for a soft centre in a narrow gap, and so a splitting of that size doesn't show a real distortion. A guest's move off its site may be false too. Orbitals are Kohn–Sham ones at the supercell's one k-point, which misses the band edges, and count from that functional's own valence-band top with no correction for the cell's charge, so they aren't transition levels. The nearest atoms needn't all be bonded.", "host_band_edges_on_r²SCAN's_structure_with_the_mean_potentials_aligned": {"r²SCAN": {"valence_band_top_eV": 0.0, "conduction_band_bottom_eV": 1.95}, "HSE06": {"valence_band_top_eV": -0.34, "conduction_band_bottom_eV": 2.15}}, "host_static_permittivity_in_r²SCAN_principal_values": [9.2, 9.2, 9.2], "r²SCAN": {"moments_and_shares": "within VASP's atomic spheres", "by_charge": {"+3": {"nearest_atoms_Å": {"Se": [2.1, 2.11, 2.17, 2.17]}, "largest_move_of_a_host_atom_Å": 2.94, "the_cell's_moment_μB": 0, "highest_filled_orbital": {"eV": -0.22, "percent_on_the_guest": 0}, "lowest_empty_orbital": {"eV": 2.59, "percent_on_the_guest": 5}}, "+1": {"nearest_atoms_Å": {"Zn": [1.94], "Se": [2.12, 2.12, 2.13]}, "largest_move_of_a_host_atom_Å": 1.43, "the_cell's_moment_μB": 0, "highest_filled_orbital": {"eV": 0.23, "percent_on_the_guest": 12}, "lowest_empty_orbital": {"eV": 2.62, "percent_on_the_guest": 4}}, "0": {"nearest_atoms_Å": {"Se": [1.87], "Zn": [2.04, 2.11, 3.45]}, "largest_move_of_a_host_atom_Å": 1.06, "the_cell's_moment_μB": 1, "moment_on_the_guest_μB": 0.17, "highest_filled_orbital": {"eV": 1.06, "percent_on_the_guest": 21}, "lowest_empty_orbital": {"eV": 1.83, "percent_on_the_guest": 20}}, "-1": {"nearest_atoms_Å": {"Se": [1.94], "Zn": [2.0, 2.02, 3.29]}, "largest_move_of_a_host_atom_Å": 1.22, "the_cell's_moment_μB": 0, "highest_filled_orbital": {"percent_on_the_guest": 20}, "lowest_empty_orbital": {"eV": 2.88, "percent_on_the_guest": 1}}}}, "HSE06": {"moments_and_shares": "Hirshfeld's and Voronoi's, in our DFT code", "by_charge": {"+3": {"nearest_atoms_Å": {"Se": [2.09, 2.1, 2.16, 2.16]}, "largest_move_of_a_host_atom_Å": 2.93, "the_cell's_moment_μB": 0, "highest_filled_orbital": {"percent_on_the_guest": 0}, "lowest_empty_orbital": {"eV": 3.14, "percent_on_the_guest": 3}}, "+1": {"nearest_atoms_Å": {"Zn": [1.94], "Se": [2.11, 2.11, 2.12]}, "largest_move_of_a_host_atom_Å": 1.44, "the_cell's_moment_μB": 0, "highest_filled_orbital": {"eV": 0.27, "percent_on_the_guest": 15}, "lowest_empty_orbital": {"eV": 3.19, "percent_on_the_guest": 4}}, "0": {"nearest_atoms_Å": {"Se": [1.86], "Zn": [2.05, 2.12, 3.44]}, "largest_move_of_a_host_atom_Å": 1.07, "the_cell's_moment_μB": 1, "highest_filled_orbital": {"eV": 1.1, "percent_on_the_guest": 25}, "lowest_empty_orbital": {"eV": 2.42, "percent_on_the_guest": 23}}, "-1": {"nearest_atoms_Å": {"Se": [1.94], "Zn": [2.01, 2.03, 3.29]}, "largest_move_of_a_host_atom_Å": 1.23, "the_cell's_moment_μB": 0, "highest_filled_orbital": {"eV": 1.61, "percent_on_the_guest": 24}, "lowest_empty_orbital": {"eV": 3.45, "percent_on_the_guest": 1}}}}, "DD-RSH-CAM": {"moments_and_shares": "Hirshfeld's and Voronoi's, in our DFT code", "by_charge": {"+3": {"nearest_atoms_Å": {"Se": [2.08, 2.08, 2.15, 2.15]}, "largest_move_of_a_host_atom_Å": 2.93, "the_cell's_moment_μB": 0, "highest_filled_orbital": {"percent_on_the_guest": 0}, "lowest_empty_orbital": {"eV": 3.79, "percent_on_the_guest": 5}}, "+1": {"nearest_atoms_Å": {"Zn": [1.96], "Se": [2.09, 2.09, 2.1]}, "largest_move_of_a_host_atom_Å": 1.46, "the_cell's_moment_μB": 0, "highest_filled_orbital": {"eV": 0.43, "percent_on_the_guest": 18}, "lowest_empty_orbital": {"eV": 3.85, "percent_on_the_guest": 4}}, "0": {"nearest_atoms_Å": {"Se": [1.86], "Zn": [2.08, 2.15, 3.44]}, "largest_move_of_a_host_atom_Å": 1.08, "the_cell's_moment_μB": 1, "moment_on_the_guest_μB": 0.26, "highest_filled_orbital": {"eV": 1.29, "percent_on_the_guest": 27}, "lowest_empty_orbital": {"eV": 3.11, "percent_on_the_guest": 24}}, "-1": {"nearest_atoms_Å": {"Se": [1.94], "Zn": [2.03, 2.05, 3.28]}, "largest_move_of_a_host_atom_Å": 1.24, "the_cell's_moment_μB": 0, "highest_filled_orbital": {"eV": 1.87, "percent_on_the_guest": 27}, "lowest_empty_orbital": {"eV": 4.13, "percent_on_the_guest": 1}}}}}, "structure": {"host": {"relaxed_in": "r²SCAN", "relaxed_by": "our DFT code", "cell": {"a": 11.404}, "sites": [["Mg", "4a", 0, 0, 0], ["Zn", "4b", 0.5, 0.5, 0.5], ["Zn", "24g", 0.0001, 0.25, 0.25], ["Se", "16e", 0.128, 0.128, 0.128], ["Se", "16e", 0.6251, 0.6251, 0.6251]], "starting_structure": "an ordered model of a disordered alloy, made by putting other elements into a structure from the Materials Project or the Crystallography Open Database and relaxing it with the learned potential PET-OMat"}, "defect_in_r²SCAN": {"supercell_vectors_Å": [[0.0, 11.404, 0.0], [-11.404, 0.0, 0.0], [0.0, 0.0, 11.404]], "the_16_nearest_atoms_from_the_guest_by_charge_Å": {"+3": [["Se", 1.23, 1.23, 1.18], ["Se", -1.23, -1.24, 1.18], ["Se", 1.25, -1.26, -1.25], ["Se", -1.26, 1.25, -1.24], ["Mg", -0.03, 0.0, -3.01], ["Zn", -0.06, 2.78, 2.71], ["Zn", 2.79, -0.05, 2.72], ["Zn", -2.79, 0.04, 2.72], ["Zn", 0.03, -2.81, 2.71], ["Zn", 2.8, 2.8, -0.07], ["Zn", -2.79, -2.82, -0.07], ["Zn", 2.97, 0.04, -2.86], ["Zn", 0.07, 2.98, -2.87], ["Zn", 2.93, -2.94, 0.05], ["Zn", -2.95, 2.94, 0.08], ["Zn", -3.02, -0.11, -2.89]], "+1": [["Zn", -1.11, 1.11, -1.13], ["Se", 1.1, 1.4, 1.14], ["Se", 1.11, -1.14, -1.4], ["Se", -1.43, -1.12, 1.12], ["Zn", 2.6, 0.14, 2.63], ["Zn", 2.61, -2.64, -0.15], ["Zn", -0.2, -2.63, 2.63], ["Zn", 2.5, 0.28, -3.02], ["Zn", 2.5, 3.02, -0.28], ["Zn", -0.33, -2.55, -3.02], ["Zn", -0.33, 3.03, 2.54], ["Zn", -3.06, 0.29, 2.54], ["Zn", -3.06, -2.54, -0.29], ["Se", -2.43, 2.38, -2.36], ["Se", 4.02, -1.23, 1.23], ["Se", 1.19, -4.04, 1.23]], "0": [["Se", -0.31, -0.35, 1.81], ["Zn", 1.32, 1.34, -0.79], ["Zn", -1.38, -1.36, -0.85], ["Zn", -1.67, 1.59, 2.56], ["Zn", 1.63, -1.71, 2.58], ["Se", 2.89, -0.07, -2.09], ["Se", -0.02, 2.94, -2.06], ["Se", 0.02, -2.94, -2.1], ["Se", -2.98, -0.01, -2.08], ["Se", 2.73, 2.79, 0.73], ["Mg", -1.45, 1.43, -3.48], ["Se", -2.85, -2.78, 0.69], ["Zn", 1.45, -1.5, -3.48], ["Se", -2.87, 2.81, 0.84], ["Se", 2.84, -2.9, 0.84], ["Zn", -1.44, 4.26, -0.59]], "-1": [["Se", -0.4, -0.51, 1.83], ["Zn", 1.36, 1.35, -0.57], ["Zn", -1.28, -1.2, -1.0], ["Zn", -1.5, 1.52, 2.5], ["Zn", 1.63, -1.56, 2.56], ["Se", 2.91, 0.0, -2.07], ["Se", 0.06, 2.94, -2.03], ["Se", 0.05, -2.95, -2.16], ["Se", -3.02, 0.02, -2.19], ["Se", -2.8, -2.72, 0.62], ["Mg", -1.39, 1.46, -3.46], ["Se", -2.78, 2.81, 0.83], ["Zn", 1.5, -1.46, -3.47], ["Se", 2.83, 2.89, 0.75], ["Se", 2.87, -2.83, 0.84], ["Zn", -4.26, 1.41, -0.62]]}}}, "notes": {"on all the methods": ["Charges from +3 to −1 were calculated, in a supercell of 64 atoms whose images lie 11.4 Å apart. There, at one mean-value k-point, away from Γ, VASP relaxed 178 defect structures with PBEsol, and then, with r²SCAN, the best at each charge that the defect held. A relaxation stops, often at its first step in the second functional, once it is predicted to gain under 4 meV more in the first or 8 meV in the second (16 after its first step), and that gain is counted. One that runs out of steps may have up to 50 meV left. The size correction (after Kumagai and Oba) uses a static permittivity of 9.2. Of the structures in PBEsol, 96 began from random places, at charges of +3, +1, 0 and −1, and two of these came to no usable end. An earlier best structure at each such charge was also relaxed further in PBEsol, towards a tolerance of 0.2 meV. Where PBEsol left other forms near the best there, the lowest few were relaxed in r²SCAN too. Last, ten in PBEsol began from the best structure of a nearby charge. That stage, with its finds carried to nearby charges, lowered the first supercell's own state by 0.24 eV at +3. Since the first supercell's size can decide between close structures, five more of them, at charges of +1, 0 and −1, were relaxed in r²SCAN in a larger one too. No clearly lower state came of that.", "Only its likeliest places and some random ones were calculated, so a lower one may have been missed.", "A guest that takes a host atom's site, and leaves that atom between the others, can count as this defect too, but the search often misses such forms. The values aren't compared with those of the two as separate defects, which may cost less.", "At a charge of +3 it has in effect taken one Mg's site in the first supercell, so the atom without a site is the host's.", "Only the nearest neighbours are listed, so longer bonds may be left out.", "Every value leaves out spin–orbit coupling, which in r²SCAN narrows the host's gap by 0.12 eV (6%).", "The host was relaxed with its symmetry kept. On a coarser k-mesh that both codes took, VASP's gap with the supercell's PAW files differs from our DFT code's in HSE06 by −0.019 eV (−0.7%), and in DD-RSH-CAM by −0.023 eV (−0.7%).", "DD-RSH-CAM's share of exact exchange comes from the electronic permittivity in r²SCAN, and wasn't made self-consistent. Fitted to the screening in the random-phase approximation on r²SCAN's bands, its inverse range is 1.22 Å⁻¹.", "The search can still miss a lower structure. In 91 settled defects of a random sample, twelve further random starting structures at each charge that they held lowered the least energy at some Fermi level by over 0.1 eV in 11, in r²SCAN's first supercell. The median of those falls was 0.4 eV (17% of the gap), and the largest 1.9 eV. Counting unstable charges too, 27 of 424 states fell by over 0.1 eV. This record's search had one more round than was tested there, and how often that still misses a structure wasn't measured.", "At a charge of +3, the search's last stage replaced its earlier state, for a gain of under 0.5 eV. That earlier state could still be the lower in a larger supercell or a hybrid.", "To scale any error here, 0.1 eV is 4% of this crystal's gap in HSE06. The tests and other runs of ours that the methods' notes cite mostly used earlier builds of the programs."], "on r²SCAN": ["Aligned by the mean electrostatic potential, HSE06's valence-band top lies 0.34 eV below r²SCAN's, and its conduction-band bottom 0.20 eV above r²SCAN's, whose gap is 1.95 eV with the supercell's settings. Unless it is said below, a deep level stays put while those edges move, so its depth changes by that edge's shift.", "With r²SCAN, VASP also relaxed the states that are stable or nearly so in a larger supercell, of 128 atoms whose images lie 16.1 Å apart, and corrected them likewise. That changed their energies by +0.18 eV at +3, +0.04 eV at +2, +0.02 eV at +2 with the electron trapped, +0.02 eV at +1, +0.01 eV at 0 and +0.12 eV at −1. The results include those changes, while the structures and the relaxation that follows a capture are the first cell's. Any other charge takes the change of the nearest one that was repeated without a trapped carrier. Counting from the valence-band top, the first cell alone gave (+3/+1) at 1.08 eV; (+1/0) at 1.65 eV; (0/−1) at 2.16 eV. A still larger cell might move (0/−1) by up to as much again, either way.", "The level (+3/+1) takes more than one electron at once (negative U), and there the charge +2 lies 0.40 eV higher with its electron self-trapped (and its self-interaction taken out).", "At a charge of +3, it has 4 Se at 2.10 to 2.17 Å, and one Mg atom has moved 2.9 Å away from it. At a charge of +1, it has 1 Zn at 1.94 Å and 3 Se at 2.12 Å, and one Zn atom has moved 1.4 Å away from it. At a charge of 0, with one unpaired electron and 79% of the atoms' spin on one B, one Se and two Zn, it has 1 Se at 1.87 Å and 2 Zn at 2.04 to 2.11 Å, and one Se atom has moved 1.1 Å away from it. At a charge of −1, it has 1 Se at 1.94 Å and 2 Zn at 2.01 Å, and one Se atom has moved 1.2 Å away from it.", "The following capture's numbers are only for information, and aren't settled, since one of its two states is never stable. At a charge of +2 the defect can capture a hole from the valence-band top, which frees 1.40 eV. Of that relaxation, 0.14 eV is the correction for the cell's size, mostly for the ions' polarisation beyond it. The motion and its forces are only those within the cell. By the forces that set off that motion, the phonons' mean energy is 27 meV, and so the Huang–Rhys factor is 44. That makes the band 0.41 eV wide at half its height in the cold, and 0.60 eV at 300 K. The two states' parabolas cross 0.01 eV up, which is the classical barrier to capture without light. Any error in HSE06's gap passes into these energies. This capture is at the level (+3/+2), 1.40 eV above the valence-band top and 1.09 eV below the conduction-band bottom. That isn't among the levels above, since the state at a charge of +2 misses being stable by 0.40 eV where it comes nearest. In that state the electron traps itself. 36% of its orbital is on one B, with 32% in all on three Se nearby. The B's 4 bonds to Se, of 2.10 to 2.17 Å, change by between −0.06 and +1.13 Å. The B moves 0.45 Å relative to those neighbours. A bond breaks between one B and one Se, which part from 2.17 to 3.29 Å.", "With the Fermi level at the valence-band top, the formation energy is 2.14 eV at a charge of +2. By these runs that charge is never stable.", "HSE06 often makes so wide a gap too narrow, by a few tenths of an eV or, in the widest, by over 2 eV, so levels may lie further from one edge or both than is given, and one just inside the true gap may be missed. The edges' error also passes into the formation energies of charged states, and of those with a shallow or localised carrier.", "The chemical potentials rest on energies at 0 K in r²SCAN, by our DFT code, of the elements, the host and any competing phases, each relaxed within its symmetry and searched for lower magnetic states in small cells. Those phases were picked from lists of known and predicted crystals by earlier calculations and learned potentials' estimates, so one may have been missed. Unmeasured cells that seem to be only the host with a little of the guest weren't counted."], "on HSE06": ["Our DFT code then relaxed the perfect cell and six of the defect's structures in HSE06, on the same lattice. The perfect cell's atoms hardly moved. The valence-band top and the gap of 2.50 eV are HSE06's by our DFT code for the crystal's own cell, whose atoms were relaxed likewise, but on a k-mesh and with its symmetry kept. That hardly changed the gap.", "At each structure's end our DFT code searched for a lower electronic state, with the net spin free. The atoms were held in that search, so it can miss a state that is lower only once they have moved. For the states that count it found none more than 0.03 eV lower.", "With r²SCAN, VASP also relaxed the states that are stable or nearly so in a larger supercell, of 128 atoms whose images lie 16.1 Å apart, and corrected them likewise. That changed their energies by +0.18 eV at +3, +0.02 eV at +2, +0.02 eV at +1, +0.01 eV at 0 and +0.12 eV at −1. HSE06 wasn't run in that cell, and its energies at those charges are given the same changes. A still larger cell might move a level by up to as much again, either way. Any other charge takes the change of the nearest one that was repeated without a trapped carrier. Where its own electron is spread and not trapped, that state takes the change of the one without it.", "As the Fermi level rises through the gap, the defect's charge goes from +3 to +1, then 0, then −1. (+3/+1) lies 1.08 eV above the valence-band top and 1.41 eV below the conduction-band bottom. It takes more than one electron at once (negative U), and there the charge +2 lies 0.43 eV higher. (+1/0) lies 1.96 eV above the valence-band top and 0.54 eV below the conduction-band bottom. (0/−1) lies 2.28 eV above the valence-band top and 0.21 eV below the conduction-band bottom.", "Counting from the valence-band top, the study from r²SCAN's energies, in the same gap, has (+3/+1) at 1.00 eV; (+1/0) at 1.65 eV; (0/−1) at 2.27 eV.", "At a charge of +3, it has 4 Se at 2.09 to 2.16 Å, and one Mg atom has moved 2.9 Å away from it. At a charge of +1, it has 1 Zn at 1.94 Å and 3 Se at 2.11 Å, and one Zn atom has moved 1.4 Å away from it. At a charge of 0, with one unpaired electron and 75% of the atoms' spin on one Se, one B and two Zn, it has 1 Se at 1.86 Å and 2 Zn at 2.05 to 2.12 Å, and one Se atom has moved 1.1 Å away from it. At a charge of −1, it has 1 Se at 1.94 Å and 2 Zn at 2.02 Å, and one Se atom has moved 1.2 Å away from it.", "The defect's own relaxation in HSE06 gained 0.02 eV at +3, 0.05 eV at +2, 0.02 eV at +1, 0.01 eV at 0 and 0.02 eV at −1.", "The following capture's numbers are only for information, and aren't settled, since one of its two states isn't counted as stable. Of that relaxation, 0.13 eV is the correction for the cell's size, mostly for the ions' polarisation beyond it. The motion and its forces are only those within the cell. By the forces that set off that motion, the phonons' mean energy is 28 meV, and so the Huang–Rhys factor is 45. That makes the band 0.44 eV wide at half its height in the cold, and 0.63 eV at 300 K. The two states' parabolas cross 0.01 eV up, which is the classical barrier to capture without light. Any error in HSE06's gap passes into these energies. That isn't among the levels above, since the state at a charge of +2 misses being stable by 0.43 eV where it comes nearest. In that state, with one unpaired electron and 46% of the atoms' spin on one B, it has 3 Se at 2.05 to 2.09 Å, and one Mg atom has moved 2.3 Å away from it.", "HSE06 often makes so wide a gap too narrow, by a few tenths of an eV or, in the widest, by over 2 eV, so levels may lie further from one edge or both than is given, and one just inside the true gap may be missed."], "on DD-RSH-CAM": ["Our DFT code then relaxed the perfect cell and six of the defect's structures in DD-RSH-CAM, on the same lattice. The perfect cell's atoms moved by up to 0.01 Å, which gained 0.01 eV, and the defect's structures were given the same moves beforehand. The valence-band top and the gap of 3.20 eV are DD-RSH-CAM's by our DFT code for the crystal's own cell, whose atoms were relaxed likewise, but on a k-mesh and with its symmetry kept. That hardly changed the gap. DD-RSH-CAM's share of exact exchange falls from 100% at short range to 16% at long range, which is the inverse of the crystal's electronic permittivity, and is half way between at 0.4 Å.", "At each structure's end our DFT code searched for a lower electronic state, with the net spin free. The atoms were held in that search, so it can miss a state that is lower only once they have moved. For the states that count it found none more than 0.03 eV lower.", "With r²SCAN, VASP also relaxed the states that are stable or nearly so in a larger supercell, of 128 atoms whose images lie 16.1 Å apart, and corrected them likewise. That changed their energies by +0.18 eV at +3, +0.02 eV at +2, +0.02 eV at +1, +0.01 eV at 0 and +0.12 eV at −1. DD-RSH-CAM wasn't run in that cell, and its energies at those charges are given the same changes. A still larger cell might move a level by up to as much again, either way. Any other charge takes the change of the nearest one that was repeated without a trapped carrier. Where its own electron is spread and not trapped, that state takes the change of the one without it.", "As the Fermi level rises through the gap, the defect's charge goes from +3 to +1, then 0, then −1. (+3/+1) lies 1.53 eV above the valence-band top and 1.67 eV below the conduction-band bottom. It takes more than one electron at once (negative U), and there the charge +2 lies 0.31 eV higher. (+1/0) lies 2.34 eV above the valence-band top and 0.86 eV below the conduction-band bottom. (0/−1) lies 2.75 eV above the valence-band top and 0.45 eV below the conduction-band bottom.", "Counting from the valence-band top, the study from r²SCAN's energies, in HSE06's gap of 2.5 eV, has (+3/+1) at 1.00 eV; (+1/0) at 1.65 eV; (0/−1) at 2.27 eV. That puts (+3/+1) 1.50 eV, (+1/0) 0.85 eV and (0/−1) 0.22 eV below HSE06's conduction-band bottom.", "At a charge of +3, it has 4 Se at 2.08 to 2.15 Å, and one Mg atom has moved 2.9 Å away from it. At a charge of +1, it has 1 Zn at 1.96 Å and 3 Se at 2.09 Å, and one Zn atom has moved 1.5 Å away from it. At a charge of 0, with one unpaired electron and 77% of the atoms' spin on one Se, one B and two Zn, it has 1 Se at 1.86 Å and 2 Zn at 2.08 to 2.15 Å, and one Se atom has moved 1.1 Å away from it. At a charge of −1, it has 1 Se at 1.94 Å and 2 Zn at 2.04 Å, and one Se atom has moved 1.2 Å away from it.", "The defect's own relaxation in DD-RSH-CAM gained 0.02 eV at +3, 0.05 eV at +2, 0.04 eV at +1, 0.03 eV at 0 and 0.04 eV at −1.", "The following capture's numbers are only for information, and aren't settled, since one of its two states isn't counted as stable. Of that relaxation, 0.14 eV is the correction for the cell's size, mostly for the ions' polarisation beyond it. The motion and its forces are only those within the cell. By the forces that set off that motion, the phonons' mean energy is 29 meV, and so the Huang–Rhys factor is 46. That makes the band 0.46 eV wide at half its height in the cold, and 0.65 eV at 300 K. The two states' parabolas cross 0.05 eV up, which is the classical barrier to capture without light. Any error in DD-RSH-CAM's gap passes into these energies. That isn't among the levels above, since the state at a charge of +2 misses being stable by 0.31 eV where it comes nearest. In that state, with one unpaired electron and 46% of the atoms' spin on one B, it has 3 Se at 2.04 to 2.10 Å, and one Mg atom has moved 2.3 Å away from it."]}, "run_times": ["HSE06 single point, with a search for lower states, in our DFT code, 2 runs (64 to 65 atoms): 236 to 244 s each on 8 vCPUs (AMD EPYC, Intel Xeon).", "HSE06 relaxation, with a search for lower states, in our DFT code, 7 runs (64 to 65 atoms): 92 to 1,600 s each on 8 vCPUs (AMD EPYC, Intel Xeon).", "HSE06 band edges of the host in our DFT code (16 atoms): 20 s on 16 vCPUs (AMD EPYC).", "HSE06 relaxation of the host's own cell in our DFT code (16 atoms): 105 s on 8 vCPUs (Intel Xeon).", "HSE06 band edges of the host in our DFT code (16 atoms): 64 s on 8 vCPUs (AMD EPYC).", "DD-RSH-CAM single point, with a search for lower states, in our DFT code, 2 runs (64 to 65 atoms): 159 to 449 s each on 8 vCPUs (Intel Xeon).", "DD-RSH-CAM relaxation, with a search for lower states, in our DFT code, 7 runs (64 to 65 atoms): 292 to 1,105 s each on 8 vCPUs (AMD EPYC, Intel Xeon).", "DD-RSH-CAM band edges of the host in our DFT code (16 atoms): 48 s on 16 vCPUs (AMD EPYC).", "DD-RSH-CAM relaxation of the host's own cell in our DFT code (16 atoms): 224 s on 8 vCPUs (Intel Xeon).", "DD-RSH-CAM band edges of the host in our DFT code (16 atoms): 260 s on 8 vCPUs (Intel Xeon).", "HSE06 single point of a reference in our DFT code (12 atoms): 18 s on 8 vCPUs (AMD EPYC).", "r²SCAN single point, with a search for lower states, in our DFT code, 5 runs (64 to 65 atoms): 77 to 248 s each on 8 vCPUs (AMD EPYC, Intel Xeon).", "r²SCAN single point of a reference in our DFT code (12 atoms): 4 s on 8 vCPUs (AMD EPYC).", "G₀W₀ of the host in our DFT code (16 atoms): 23 s on 16 vCPUs (AMD EPYC).", "G₀W₀ of a doped supercell in our DFT code (65 atoms): 193 s on 16 vCPUs (AMD EPYC)."]}